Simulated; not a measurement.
{"formula": "Ca2Ir2Si2B", "space_group": "C2/m", "property": "relaxed structure and formation energy", "method": {"name": "r²SCAN", "program": "dft", "known_error": "On alloys and other crystals with few anions or none in our tests, it missed measured formation enthalpies by 0.05 eV per atom and volumes by 1.5% on average. Its competing phases and elements may have used any of our builds. Put on one zero, their energies agreed within 0.13 meV per atom in nine of ten, but about one magnetic run in fifty ended in another state."}, "notes": ["The values with spin–orbit coupling rest on a further run, with no atom moved. All the others leave it out.", "The hull is built from a list of measured and predicted phases of these elements, in the same method. Most of those were relaxed by a learned potential and then loosely by DFT, which in a few left the potential's cell as it was.", "In our tests the cohesive energies of 22 transition metals missed by 0.4 eV per atom on average, and a compound carries its elements' errors in proportion.", "The states at the Fermi level are averaged over about 0.1 eV.", "Our list of phases has no other structure of this formula, so none was compared."], "caution": "Some of these results are doubtful; see the notes after them.", "structure": {"cell": {"a": 11.144, "b": 4.167, "c": 7.121, "beta": 131.45}, "sites": [["Ca", "4i", 0.4309, 0, 0.696], ["Ir", "4i", 0.2093, 0, 0.1004], ["Si", "4i", 0.1513, 0, 0.711], ["B", "2a", 0, 0, 0]], "relaxed_in": "r²SCAN", "before_relaxation": {"source": "a guess, made by putting other elements into a known structure and scaling its cell", "space_group": "C2/m", "cell": {"a": 10.9, "b": 3.97, "c": 7.197, "beta": 125.81}, "sites": [["Ca", "4i", 0.4402, 0, 0.682], ["Ir", "4i", 0.1857, 0, 0.0677], ["Si", "4i", 0.2007, 0, 0.7668], ["B", "2a", 0, 0, 0]]}}, "values": {"formation_energy_eV_per_atom": -0.866, "energy_above_hull_meV_per_atom": 0, "cohesive_energy_eV_per_atom": 5.71, "band_gap_eV": 0.0, "states_at_fermi_level_per_eV_per_atom": 0.21, "unenhanced_sommerfeld_coefficient_mJ_per_K2_per_mol_of_atoms": 0.51, "density_g_per_cm3": 7.12, "volume_Å3_per_atom": 17.7, "magnetic_order": "none", "formation_energy_with_spin_orbit_eV_per_atom": -0.857, "band_gap_with_spin_orbit_eV": 0.0, "states_at_fermi_level_with_spin_orbit_per_eV_per_atom": 0.22, "dimensions_of_bonding": 3, "is_polar": false, "nearest_neighbours_Å": {"Ir–B": 1.93, "Ir–Si": 2.39, "Ca–B": 2.72}, "neighbours": {"Ca": "2 B at 2.72 Å (100° apart), 5 Si (4 at 3.17 and 1 at 3.19 Å) and 6 Ir at 3.20 to 3.45 Å [1 more Si at 3.67 Å]", "Ir": "1 B at 1.93 Å, 3 Si (1 at 2.39 and 2 at 2.41 Å), 2 Ir at 2.99 Å and 6 Ca at 3.20 to 3.45 Å", "Si": "3 Ir (1 at 2.39 and 2 at 2.41 Å), 1 Si at 2.64 Å and 5 Ca (4 at 3.17 and 1 at 3.19 Å) [1 more Ca at 3.67 Å]", "B": "2 Ir at 1.93 Å (180° apart) and 4 Ca at 2.72 Å [BIr₂Ca₄ octahedron, uneven bonds, angles 80 to 100°]"}, "shortest_distances_of_other_pairs_Å": {"Ca–Ca": 3.5}, "lowest_mixture_of_other_formulas": [{"formula": "Ca3Ir4Si4", "space_group": "I-43m", "share_of_atoms": 0.655, "formation_energy_eV_per_atom": -0.969, "structure_is_from": "the Materials Project"}, {"formula": "CaB4", "space_group": "P4/mbm", "share_of_atoms": 0.179, "formation_energy_eV_per_atom": -0.466, "structure_is_from": "the Materials Project"}, {"formula": "Ca3Ir2Si2", "space_group": "Pbcm", "share_of_atoms": 0.167, "formation_energy_eV_per_atom": -0.819, "structure_is_from": "Alexandria"}], "energy_above_that_mixture_meV_per_atom": -12}, "notes_on_the_results": {"notes": ["DFT reaches this structure both by itself and after a learned potential has taken the relaxation's first steps. No distortion of lower symmetry was looked for, except any that an order of spins or orbitals brings, so the crystal may be unstable against one.", "The crystal's relaxation moved far from the starting structure.", "The formation energy is relative to fcc Ca, fcc Ir, diamond Si and α-rhombohedral B.", "The relaxed crystal is itself among the listed phases, one from Alexandria.", "No moments survive from a start with parallel spins."]}, "run_times": {"relaxation_and_ground_state": ["The learned potential PET-MAD, first guess at the structure, which DFT may not use (7 atoms): 16 s on 4 vCPUs (AMD EPYC).", "r²SCAN single point, 4 runs (7 atoms): from 7 s (288 k-points, light settings) to 15 s (80 k-points, spin-polarised) on 4 vCPUs, summing to 50 s.", "r²SCAN single point (7 atoms, 720 k-points): 11 s on 16 vCPUs (Intel Xeon).", "r²SCAN relaxation (7 atoms, 360 k-points, 6 steps): 7 s on 16 vCPUs (AMD EPYC).", "r²SCAN relaxation, 2 runs (7 atoms): 21 s (144 k-points, 4 steps) and 25 s (120 k-points, 7 steps) on 4 vCPUs (Intel Xeon).", "r²SCAN single point with band energies (7 atoms, 360 k-points, bands at 477 k-points): 7 s on 16 vCPUs (AMD EPYC).", "r²SCAN single point with density of states (7 atoms, 144 k-points, 1,152-point k-mesh for the density of states): 7 s on 16 vCPUs (AMD EPYC).", "r²SCAN+SOC single point with density of states (7 atoms, 144 k-points, 1,152-point k-mesh for the density of states): 18 s on 16 vCPUs (AMD EPYC).", "Together these used 21 vCPU-minutes."]}}